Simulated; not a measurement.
{"formula": "CrFeAl", "space_group": "I4mm", "property": "relaxed structure and formation energy", "method": {"name": "r²SCAN", "program": "dft", "known_error": "On magnetic metals in our tests, it missed measured formation enthalpies by 0.08 eV per atom and volumes by 2% on average. Its competing phases and elements may have used any of our builds. Put on one zero, their energies agreed within 0.13 meV per atom in nine of ten, but about one magnetic run in fifty ended in another state."}, "notes": ["A learned potential took the relaxation's first steps, and DFT finished it. No distortion of lower symmetry was looked for, except any that an order of spins or orbitals brings, so the crystal may be unstable against one.", "The hull is built from a list of measured and predicted phases of these elements, in the same method. Most of those were relaxed by a learned potential and then loosely by DFT, which in a few left the potential's cell as it was.", "In our tests the cohesive energies of 22 transition metals missed by 0.4 eV per atom on average, and a compound carries its elements' errors in proportion.", "The states at the Fermi level are averaged over about 0.1 eV.", "The formation energy is relative to antiferromagnetic bcc Cr, ferromagnetic bcc Fe and fcc Al.", "Our list of phases has no other structure of this formula, so none was compared.", "r²SCAN puts the magnetic metals Cr, Fe and Co too low in energy beside many of their compounds, so one that has been made can seem unstable, most of all where that element is among its competing phases. In our tests, the formation energies of CoSb, Co₂P, Zr₂Co, HfCo₂, FeGe, FeSi and Cr₃Si lay about 0.1 to 0.2 eV per atom above measured ones, but those of Pt's alloys with Cr or Fe (CrPt₃, FePt, FePt₃ and Fe₃Pt) lay about as far below.", "r²SCAN can give a metal moments that are too large, or that the real one lacks, and can choose the wrong order."], "caution": "Some of these results are doubtful; see the notes after them.", "values": {"formation_energy_eV_per_atom": -0.012, "energy_above_hull_meV_per_atom": 185, "cohesive_energy_eV_per_atom": 3.93, "band_gap_eV": 0.0, "states_at_fermi_level_per_eV_per_atom": 0.67, "unenhanced_sommerfeld_coefficient_mJ_per_K2_per_mol_of_atoms": 1.58, "density_g_per_cm3": 5.91, "volume_Å3_per_atom": 12.63, "magnetic_order": "antiferromagnetic", "kind_of_order_is_decided_in_this_method": true, "net_moment_μB_per_formula_unit": 0.0, "dimensions_of_bonding": 3, "is_polar": true, "nearest_neighbours_Å": {"Cr–Fe": 2.49, "Fe–Al": 2.5}, "neighbours": {"Cr": "4 Fe at 2.49 Å, 5 Al (4 at 2.65 and 1 at 2.85 Å) and 4 Cr at 2.89 Å", "Fe": "4 Cr at 2.49 Å, 4 Al at 2.50 Å and 4 Fe at 2.89 Å", "Al": "4 Fe at 2.50 Å, 5 Cr (4 at 2.65 and 1 at 2.85 Å) and 4 Al at 2.89 Å"}, "lowest_mixture_of_other_formulas": [{"formula": "Fe2Al", "space_group": "P-3m1", "share_of_atoms": 0.5, "formation_energy_eV_per_atom": -0.227, "structure_is_from": "Alexandria"}, {"formula": "Cr4Al", "space_group": "I4/m", "share_of_atoms": 0.278, "formation_energy_eV_per_atom": -0.113, "structure_is_from": "Alexandria"}, {"formula": "CrAl", "space_group": "Pm-3m", "share_of_atoms": 0.222, "formation_energy_eV_per_atom": -0.232, "structure_is_by_analogy": true}], "energy_above_that_mixture_meV_per_atom": 185}, "structure": {"cell": {"a": 2.891, "c": 9.066}, "sites": [["Cr", "2a", 0, 0, 0], ["Fe", "2a", 0, 0, 0.3431], ["Al", "2a", 0, 0, 0.6851]], "relaxed_in": "r²SCAN", "before_relaxation": {"source": "a calculated one from the Alexandria database", "space_group": "I4mm", "cell": {"a": 2.785, "c": 9.109}, "sites": [["Cr", "2a", 0, 0, 0], ["Fe", "2a", 0, 0, 0.3504], ["Al", "2a", 0, 0, 0.6821]]}}, "notes_on_the_results": {"notes": ["In its magnetic order, a distortion strains the crystal by up to 0.3%, which is averaged out in the structure that is given."]}, "run_times": {"relaxation_and_ground_state": ["The learned potential PET-OMat, first guess at the structure, which DFT may not use (3 atoms): 11 s on 4 vCPUs (AMD EPYC).", "r²SCAN single point, 2 runs (spin-polarised): 14 s (6 atoms, 512 k-points, light settings) and 24 s (3 atoms, 243 k-points) on 4 vCPUs (AMD EPYC).", "r²SCAN relaxation, 7 runs (3 atoms, spin-polarised): from 10 s (972 k-points, 2 steps) to 23 s (972 k-points, 11 steps) on 4 vCPUs (AMD EPYC), summing to 1.7 min.", "r²SCAN relaxation, 9 runs (spin-polarised): from 8 s (6 atoms, 504 k-points, 7 steps) to 23 s (3 atoms, 6,561 k-points, 7 steps) on 16 vCPUs (AMD EPYC), summing to 2.2 min.", "r²SCAN single point, 27 runs: from 6 s (3 atoms, 1,125 k-points, light settings) to 40 s (6 atoms, 600 k-points, spin-polarised, light settings) on 4 vCPUs (AMD EPYC), summing to 5.5 min.", "r²SCAN single point, 3 runs (spin-polarised): from 17 s (6 atoms, 3,200 k-points) to 32 s (12 atoms, 1,600 k-points) on 16 vCPUs (AMD EPYC), summing to 77 s.", "r²SCAN relaxation (3 atoms, 972 k-points, spin-polarised, 9 steps): 3.8 min on 4 vCPUs (AMD EPYC).", "r²SCAN single point with band energies (6 atoms, 3,200 k-points, bands at 456 k-points, spin-polarised): 31 s on 16 vCPUs (AMD EPYC).", "Together these used 1.9 vCPU-hours."]}}